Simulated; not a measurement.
{"formula": "Ca2SeS", "space_group": "R-3m", "property": "surface energy and band edges", "of": {"face": "(1 0 -1 7)", "termination": "half a plane of S, with Ca at 0.51 Å beneath it as cut"}, "method": {"name": "r²SCAN on a slab, with HSE06 for the band edges that are marked so", "program": "dft", "known_error": "In our tests on ten faces, ionisation energies were on average 0.4 eV off in HSE06 and 0.8 in r²SCAN, and up to 1.1 and 1.7 too low (MgO), and seven faces' affinities 0.3 and 0.4 eV off on average, and up to 0.9 and 1.2; the surface energy is untested."}, "notes": ["The cut leaves half of one plane on each side, and a face that ends in a whole plane can have very different values.", "The cut breaks 11.4 Ca–S (2.87 Å) and 4.6 Ca–Se (2.94 Å) bonds per nm², for the two new faces together.", "The slab is bare and stoichiometric. A learned potential (PET-OMat) chose its cut and starting positions, from which r²SCAN relaxed it, with its middle held. A reconstruction may have been missed.", "The remaining notes are on the crystal's structure and ground state.", "The gap in r²SCAN is typically 20 to 30% too narrow, by our tests."], "structure": {"cell": {"a": 4.11, "c": 20.158}, "sites": [["Ca", "6c", 0, 0, 0.2471], ["Se", "3a", 0, 0, 0], ["S", "3b", 0, 0, 0.5]], "relaxed_in": "r²SCAN", "starting_structure": "a calculated one from the Alexandria database", "slab": {"atoms": 80, "thickness_A": 22.4, "surface_cell": {"a": 8.22, "b": 10.88, "gamma": 100.9}}}, "values": {"surface_energy_J_per_m2": 0.76, "ionisation_energy_eV": 5.28, "electron_affinity_eV": 2.73, "ionisation_energy_hse06_eV": 5.59, "electron_affinity_hse06_eV": 2.51, "gap_at_face_eV": 2.55, "tensile_surface_stress_averaged_over_directions_N_per_m": 0.2, "outer_atoms_move_out_from_slab_middle_A": {"S": -0.01}}, "ground_state": {"method": "r²SCAN", "program": "dft", "energy_above_hull_meV_per_atom": 7, "magnetic_order": "none"}, "notes_on_the_results": {"notes": ["Another cut of this face gives 0.76 J/m²."]}, "run_times": {"this_property": ["The learned potential PET-OMat, first guess at the structure, which DFT may not use (4 atoms): 11 s on 4 vCPUs (AMD EPYC).", "The learned potential PET-OMat, screening and relaxations of candidate slabs, 3 runs (at most 128 atoms): from 30 s (1 face) to 78 s (13 faces) on 16 vCPUs, summing to 2.4 min.", "r²SCAN relaxation in a fixed cell, 8 runs (cell with vacuum): from 12 s (20 atoms, 8 k-points, 4 steps) to 85 s (80 atoms, 4 k-points, 4 steps) on 16 vCPUs (AMD EPYC), summing to 5.5 min.", "r²SCAN single point, 7 runs: from 7 s (4 atoms, 114 k-points) to 37 s (32 atoms, 4 k-points, cell with vacuum) on 4 vCPUs (AMD EPYC), summing to 2.3 min.", "r²SCAN single point, 8 runs (cell with vacuum): from 14 s (32 atoms, 6 k-points) to 49 s (80 atoms, 6 k-points) on 16 vCPUs (AMD EPYC), summing to 4.5 min.", "r²SCAN single point with band energies, 4 runs (cell with vacuum): from 36 s (28 atoms, 15 k-points, bands at 26 k-points) to 3.4 min (80 atoms, 6 k-points, bands at 17 k-points) on 16 vCPUs (AMD EPYC), summing to 7.8 min.", "r²SCAN single point with band energies, 2 runs (4 atoms, bands at 1 k-point): 4 s (64 k-points) and 5 s (108 k-points) on 4 vCPUs (AMD EPYC).", "HSE06 single point, 5 runs: from 6 s (4 atoms, 108 k-points) to 3.1 min (56 atoms, 4 k-points, cell with vacuum) on 16 vCPUs (AMD EPYC), summing to 7.4 min.", "Together these used 7.6 vCPU-hours.", "These runs were for 4 cuts of its faces together."]}}